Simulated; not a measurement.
{"formula": "La4RhAu3", "space_group": "Pmm2", "property": "optical response and colour of a metal", "method": {"name": "r²SCAN", "program": "dft", "known_error": "In our tests on 21 metals, its reflectance near 633 nm missed the measured one by 4 percentage points in the median, but by 19 to 28 in copper, TiN and AuAl₂, and in an earlier test by 38 in VN."}, "notes": ["The spectrum is that of independent particles, without local fields or spin–orbit coupling. The free electrons' damping isn't calculated, but taken as 0.1 eV. The transitions between bands are smeared by 0.1 eV, and their lifetimes, which would smooth peaks and dips, are left out.", "A reflectance is a flat surface's at normal incidence, and the colour is that of its mirror reflection in daylight. They and ε are means over polarisations. The film is free-standing and has that mean ε, and the sunlight is AM1.5G. The sphere is far smaller than the wavelength, and a value for a range is a mean over photon energy.", "r²SCAN puts the filled d bands of Au too high, so any transitions from them begin too low, in a true metal by some tenths of an eV. r²SCAN misplaces the f levels of La, so the transitions from or to them are unreliable.", "The lowest plasmon is taken as the first energy at which ε₁ rises through zero with an ε₂ under 2, or under 5 if that zero is sharp. The strongest peak of energy loss can lie far higher. Over 8 eV ε₁ often grazes zero, so the plasmon can be many eV wide, and another zero could have counted. Its energy hasn't been tested against measurement."], "structure": {"cell": {"a": 4.055, "b": 4.793, "c": 11.032}, "sites": [["La", "1a", 0, 0, 0], ["La", "1b", 0, 0.5, 0.2916], ["La", "1c", 0.5, 0, 0.5377], ["La", "1d", 0.5, 0.5, 0.7963], ["Rh", "1a", 0, 0, 0.761], ["Au", "1b", 0, 0.5, 0.578], ["Au", "1c", 0.5, 0, 0.2458], ["Au", "1d", 0.5, 0.5, 0.0734]], "relaxed_in": "r²SCAN", "starting_structure": "a calculated one from the Alexandria database"}, "values": {"unscreened_plasma_energy_of_free_electrons_eV": 3.65, "least_unscreened_plasma_energy_over_polarisations_eV": 2.71, "polarisation_of_plasmon_and_onset": "along b", "lowest_plasmon_eV": 11.36, "interband_onset_eV": null, "reflectance_percent": {"450 nm": 43, "550 nm": 49, "633 nm": 55, "650 nm": 55}, "permittivity_at_633_nm": {"ε1": -4.4, "ε2": 15}, "interband_ε2": {"0.5 eV": 88, "0.75 eV": 43, "1 eV": 27, "1.25 eV": 19, "1.5 eV": 18, "2 eV": 14, "3 eV": 10, "5 eV": 6.2}, "plasmonic_quality_−ε1/ε2_at_633_nm": 0.3, "colour_CIELAB": {"L*": 76, "a*": 2, "b*": 6, "C*": 6}, "sunlight_absorbed_by_an_opaque_piece_percent": 42, "daylight_through_a_10_nm_film_percent": 35, "width_of_hyperbolic_range_eV": 0.0, "absorption_of_a_small_sphere_in_water_um2_per_um3": {"400 to 700 nm": 22, "700 to 1350 nm": 7.1}, "mean_interband_ε2_from_800_to_2500_nm": 34}, "ground_state": {"method": "r²SCAN", "program": "dft", "energy_above_hull_meV_per_atom": 4, "magnetic_order": "none"}, "notes_on_the_results": {"notes": ["The free electrons' plasma energy is 3.65 eV (3.9 along a, 4.1 along b and 2.7 along c). The plasmon is given for light polarised along b, where the crystal conducts best. That polarisation's ε₁ first rises through zero at 2.08 eV, but with an ε₂ of 10 that is too damped to count as a plasmon. The lowest zero that is sharp, or has little loss, is the plasmon at 11.36 eV.", "For light polarised along b, the ε₂ of the transitions between bands is already over 1 at 0.3 eV, the lowest energy that is looked at, so no onset is given. A clear window, in which it stays under 1 just above the plasmon, is looked for only where the plasmon lies under 5 eV.", "At 633 nm, by axis, ε is −7.0 + 15i along a, −1.2 + 10i along b and −4.9 + 19i along c. Depending on the polarisation, it reflects 60% along a, 45% along b and 58% along c, a contrast of 15 points.", "The absorption of a small sphere of it in water has no strong, clear peak between 0.5 and 5 eV, but rises to 64 μm² per μm³ by 5 eV. The sphere's plasmon needs ε₁ near −3.5 and a small ε₂.", "From 3.34 eV to 5.85 eV, ε₁ is negative for one polarisation and positive for another, and that is the widest of several such stretches. But to count as hyperbolic it has to be larger in size than ε₂ in both, and no such range is 0.05 eV wide. Within that stretch it comes nearest at 4.15 eV, where ε is 1.4 + 5.4i along a, 0.98 + 7.8i along b and −1.8 + 6.7i along c."]}, "run_times": {"this_property": ["r²SCAN single point with independent-particle optics (8 atoms, 288 k-points, 112 empty bands): 63 min on 4 vCPUs (AMD EPYC)."]}}